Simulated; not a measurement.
{"formula": "DyPSe3S", "space_group": "P-1", "property": "point defect", "of": {"defect": "interstitial Dy"}, "method": {"name": "HSE06 supercell at one k-point, with the atoms held where r²SCAN+rVV10 left them after a search in PBEsol, and corrected for its size, with the 4f electrons of Dy held in the core, as many as Dy³⁺ has", "program": "VASP 6.6.1, with our DFT code for the band gap and the permittivities, and pydefect 0.10.1 for the correction", "known_error": "This sort of defect wasn't checked systematically, but donors' levels deeper than 0.1 eV were 0.3 eV from measured ones on average, and anion vacancies' 0.5 eV; any level at which the 4f shell of Dy gains or loses an electron is missing, and so is any charge that needs one."}, "notes": ["Charges from +3 to −3 were calculated, in a supercell of 48 atoms whose images lie 11.0 Å apart. There, at one mean-value k-point, away from Γ, VASP relaxed 19 defect structures with PBEsol, and then, with r²SCAN+rVV10, the best at each charge that the defect held. A relaxation stops, often at its first step in the second functional, once it is predicted to gain under 4 meV more in the first or 8 meV in the second, and that gain is counted. One that runs out of steps may have up to 50 meV left. The size correction (after Kumagai and Oba) uses a static permittivity of 5.5 to 10.9 by axis.", "Each charge's spin was chosen at a k-point that splits degenerate levels, and in PBEsol unless another came close there, so a higher one may be the true one. Only its likeliest places were calculated, so a lower one may have been missed. Only the nearest neighbours are listed, so longer bonds may be left out.", "The remaining notes are on the crystal's structure and ground state.", "Dy is calculated as trivalent, with its 4f electrons held in the core, so their moment and levels are left out. Its PAW file is pslibrary's, regenerated with an added f projector that was set by agreement with VASP.", "The gap in r²SCAN+rVV10 is typically 20 to 30% too narrow, by our tests."], "caution": "Some of these results are doubtful; see the notes after them.", "values": {"host_band_gap_eV": 2.12, "stable_charges": null, "transition_levels": [{"charges": "+3/+1", "above_valence_band_eV": 0.7, "below_conduction_band_eV": 1.43}, {"charges": "+1/0", "above_valence_band_eV": null, "below_conduction_band_eV": null}]}, "structure": {"cell": {"a": 6.641, "b": 6.8, "c": 7.163, "alpha": 84.93, "beta": 88.43, "gamma": 80.18}, "sites": [["Dy", "2i", 0.2116, 0.1968, 0.0656], ["P", "2i", 0.3076, 0.7705, 0.7989], ["Se", "2i", 0.0737, 0.0423, 0.7344], ["Se", "2i", 0.1222, 0.5321, 0.7683], ["Se", "2i", 0.4267, 0.2612, 0.3841], ["S", "2i", 0.3951, 0.7777, 0.073]], "relaxed_in": "r²SCAN+rVV10", "starting_structure": "a calculated one from the Open Quantum Materials Database"}, "ground_state": {"method": "r²SCAN+rVV10", "program": "our DFT code", "energy_above_hull_meV_per_atom": 12, "magnetic_order_without_4f_moments": "none"}, "notes_on_the_results": {"notes": ["VASP then ran HSE06 on seven of the defect's structures and on the perfect cell, with the atoms held. Those are the states that were stable in r²SCAN or might become so, and the hybrid hasn't tested any other charge. The valence-band top is the perfect cell's highest level, moved by r²SCAN's step from its k-point to the true top, and the gap of 2.1 eV is HSE06's by our DFT code. The 4f electrons of Dy are held in the core, so any band edge, level or trapping that they would bring is left out.", "A carrier is widely spread in the hybrid. In so small a cell its exchange with itself and the size correction then make its level too deep, so that isn't settled.", "A charge of −2 isn't counted, since its last carriers are probably the band's own, which only so small a cell holds near the defect.", "As the Fermi level rises through the gap, the defect's charge seems to go from +3 to +1, then 0, then −2. (+3/+1) lies 0.70 eV above the valence-band top and 1.43 eV below the conduction-band bottom. It takes more than one electron at once, but there the charge +2 lies 0.09 eV higher, so near that a negative U isn't shown. (+1/0) isn't settled, and came out 1.71 eV above the valence-band top and 0.42 eV below the conduction-band bottom. (0/−2) isn't settled, and came out 2.11 eV above the valence-band top and 0.01 eV below the conduction-band bottom. It takes more than one electron at once (negative U), and there the charge −1 lies 0.49 eV higher.", "Counting from the valence-band top, the study from r²SCAN+rVV10's energies, in the same gap, has (+3/+1) at 0.62 eV; (+1/0) at 1.80 eV.", "At a charge of +3, it has 1 S at 2.77 Å, 5 Se at 2.85 to 3.05 Å and 1 P at 3.29 Å. At a charge of +1, it has 6 Se at 2.64 to 3.17 Å and 1 S at 3.16 Å, and one P atom has moved 1.3 Å off its site. At a charge of 0, with one unpaired electron and 62% of the atoms' spin on two P, three Dy and two Se, it has 6 Se at 2.67 to 3.15 Å and 1 S at 3.11 Å, and one P atom has moved 1.4 Å off its site. At a charge of −2, with one unpaired electron and 53% of the atoms' spin on one P, three Se and one Dy, it has 1 P at 2.71 Å, 4 Se at 2.75 to 3.02 Å and 1 S at 2.97 Å, and 3 Se atoms have moved 0.6 to 0.7 Å off their sites.", "At a charge of −2 a carrier has a wide orbital, which in so small a cell gains up to 0.10 eV too much by exchange with itself, so it may be bound that much less.", "At a charge of +1, −1 and −3 at least one starting structure didn't settle, or rearranged the whole cell, and is left out. That near the conduction-band bottom, and at so high a charge, (0/−2) may not lie in the gap at all, given the error of the correction for the cell's size."]}, "run_times": {"this_property": ["Our DFT code, r²SCAN single point (12 atoms, 36 k-points): 14 s on 4 vCPUs (Intel Xeon).", "Our DFT code, r²SCAN single point (12 atoms, 140 k-points): 19 s on 16 vCPUs (Intel Xeon).", "Our DFT code, r²SCAN single point with band energies, 2 runs (12 atoms, 36 k-points): 10 s (bands at 66 k-points) and 12 s (bands at 126 k-points) on 16 vCPUs (AMD EPYC).", "Our DFT code, r²SCAN single point with band energies, 2 runs (12 atoms): 24 s (36 k-points, bands at 15 k-points) and 33 s (60 k-points, bands at 4 k-points) on 4 vCPUs (Intel Xeon).", "Our DFT code, HSE06 single point with band energies (12 atoms, 36 k-points, bands at 5 k-points): 3.9 min on 16 vCPUs (AMD EPYC).", "Our DFT code, r²SCAN DFPT Γ-point phonons, permittivity and Born charges with their ground state (12 atoms, 48 k-points, 576-point k-mesh for the field's response in a reduced basis): 11 min on 16 vCPUs (AMD EPYC).", "pydefect, finite-size charge corrections, 35 runs: 2 to 8 s each on 4 vCPUs, summing to 2.0 min.", "Its runs, timed or not, include those on the perfect crystal, and the semilocal search for the defect's structures."]}}